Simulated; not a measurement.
{"formula": "BaPdO3", "space_group": "C2/m", "property": "band gap", "method": {"name": "HSE06, without phonons or spin–orbit coupling, but for the values that name the coupling", "program": "dft", "known_error": "We have no test on such crystals, and in our tests on nine compounds of Pd, Pt or Ir without moments, none an oxide, fluoride or chloride, HSE06 missed the measured gap by 0.3 eV on average, either way."}, "notes": ["HSE06's band edges were sought on its k-mesh, at points where the ground state's bands lie at or near their edges, and where its own levels pointed to a narrower gap. So a place that symmetry doesn't fix is usually taken from those bands, and is only rough.", "Coordinates of k are in the reciprocal axes of the conventional cell."], "caution": "The crystal's structure or ground state is in some doubt; see the notes after the results.", "structure": {"cell": {"a": 10.007, "b": 5.732, "c": 15.333, "beta": 103.25}, "sites": [["Ba", "4i", 0.128, 0, 0.4272], ["Ba", "4i", 0.2857, 0, 0.7505], ["Ba", "4i", 0.3472, 0, 0.0785], ["Pd", "2a", 0, 0, 0], ["Pd", "2d", 0, 0.5, 0.5], ["Pd", "4i", 0.0286, 0, 0.1786], ["Pd", "4i", 0.4084, 0, 0.3215], ["O", "4i", 0.1397, 0, 0.9253], ["O", "4i", 0.198, 0, 0.2779], ["O", "4i", 0.4008, 0, 0.601], ["O", "8j", 0.0717, 0.2567, 0.7691], ["O", "8j", 0.0922, 0.2254, 0.0967], ["O", "8j", 0.1174, 0.2699, 0.5826]], "relaxed_in": "r²SCAN", "starting_structure": "a calculated one from the Alexandria database"}, "values": {"band_gap_eV": 2.36, "gap_type": "indirect", "valence_top_at": "Γ", "conduction_bottom_at": "near k = (0.86, 0.3, −0.34)", "least_direct_gap_eV": 2.47, "least_direct_gap_at": "near k = (0, 0.07, 0)", "band_gap_with_spin_orbit_eV": 2.36}, "ground_state": {"method": "r²SCAN", "program": "dft", "energy_above_hull_meV_per_atom": 26, "band_gap_eV": 1.09, "magnetic_order": "none"}, "notes_on_the_results": {"notes": ["Spin–orbit coupling doesn't change the gap in r²SCAN on this structure, and so is taken not to change HSE06's.", "The remaining notes are on the crystal's structure and ground state.", "The crystal lies 26 meV per atom above another structure of this formula, one built by analogy with a form of BaMnO₃, in space group P6_3cm."]}, "run_times": {"this_property": ["HSE06 single point with band energies (30 atoms, 50 k-points, bands at 8 k-points): 80 s on 32 vCPUs (Intel Xeon).", "r²SCAN+SOC single point with band energies (30 atoms, 24 k-points, with a search for the band edges over many further k-points): 41 s on 16 vCPUs (Intel Xeon).", "Together these used 54 vCPU-minutes.", "Of these, the runs added for a study of the band edges with spin–orbit coupling (methods run: r²SCAN+SOC) used 11 vCPU-minutes.", "A calculation may also rest on runs that weren't added for it."]}}